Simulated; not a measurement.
{"formula": "PtGeTe", "space_group": "P2_13", "property": "band gap", "method": {"name": "HSE06, without phonons or spin–orbit coupling, but for the values that name the coupling", "program": "dft", "known_error": "In our tests on nine compounds of Pd, Pt or Ir without moments, none an oxide, fluoride or chloride, HSE06 missed the measured gap by 0.3 eV on average, either way."}, "notes": ["HSE06's band edges were sought on its k-mesh, at points where the ground state's bands lie at or near their edges, and where its own levels pointed to a narrower gap. So a place that symmetry doesn't fix is usually taken from those bands, and is only rough.", "The change that spin–orbit coupling makes to the gap is from HSE06 made self-consistent with it.", "Coordinates of k are in the reciprocal axes of the conventional cell."], "structure": {"cell": {"a": 6.296}, "sites": [["Pt", "4a", 0.0145, 0.0145, 0.0145], ["Ge", "4a", 0.6214, 0.6214, 0.6214], ["Te", "4a", 0.3768, 0.3768, 0.3768]], "relaxed_in": "r²SCAN", "starting_structure": "a calculated one from the Materials Project"}, "values": {"band_gap_eV": 0.5, "gap_type": "indirect", "valence_top_at": "near k = (0.36, 0, 0.33)", "conduction_bottom_at": "near k = (0.06, 0, 0)", "least_direct_gap_eV": 0.87, "least_direct_gap_at": "near k = (0.22, 0, 0)", "band_gap_with_spin_orbit_eV": 0.51, "least_direct_gap_with_spin_orbit_eV": 0.83}, "ground_state": {"method": "r²SCAN", "program": "dft", "energy_above_hull_meV_per_atom": 29, "band_gap_eV": 0.37, "band_gap_with_spin_orbit_eV": 0.38, "magnetic_order": "none"}, "notes_on_the_results": {"notes": ["The remaining notes are on the crystal's structure and ground state.", "The crystal lies 29 meV per atom above another structure of this formula, one built by analogy with a form of PtSiTe, in space group Pbca."]}, "run_times": {"this_property": ["HSE06 single point with band energies, 2 runs (12 atoms): 26 s (3×3×3 k-mesh, bands at 3 k-points) and 47 s (54 k-points, bands at 4 k-points) on 16 vCPUs (AMD EPYC).", "HSE06 single point (12 atoms, 54 k-points): 35 s on 16 vCPUs (AMD EPYC).", "HSE06+SOC single point with band energies (12 atoms, 3×3×3 k-mesh, bands at 3 k-points): 2.1 min on 32 vCPUs (AMD EPYC).", "Together these used 95 vCPU-minutes."]}}